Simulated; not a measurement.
{"series": "Ions by the loss of F from GeFₙ, in the gas", "what_changes": "the number of F ligands, n", "about": "These values are gathered from the members' own records, and the series may have further members that aren't given here. A pair of members is compared in the methods that have both. The methods disagree on it if two put it in opposite orders, each by more than any stated margin, and it's otherwise too close to tell if one is within that margin. Signs are counted likewise. A percentage is null where the mean size is within the margin. Agreement between methods doesn't show that they're right.", "quantities": [{"quantity": "the threshold at 0 K of dissociative attachment, with the electron on what is lost, in eV", "methods_and_checks": ["A threshold is the least energy that an electron has to bring for the parts at rest, with no barrier or resonance calculated, and a negative one means that the step gives out energy. Single points in PySCF, in a triple-zeta basis with diffuse functions (quadruple zeta for CCSD(T)), on ωB97X-D3(BJ) structures, with a shared spin–orbit shift and, unless the value is vertical, zero-point energy. A member may never have been made. Each ion has the lowest form that any start reached. Other isomers weren't searched for, and may lie lower. Thresholds of attachment aren't checked against measurements."], "members": [{"member": "e⁻ + GeF → Ge + F⁻", "note": "One determinant may give only part of the spin–orbit lowering of the free Ge, so thresholds that produce it may be too high.", "ωB97M-V": 1.94, "PBE0-D3(BJ)": 1.96, "r²SCAN-D4": 2.04, "B2GP-PLYP-D3(BJ)": 1.91, "CCSD(T)": 1.89}, {"member": "e⁻ + GeF2 → GeF + F⁻", "ωB97M-V": 2.3, "PBE0-D3(BJ)": 2.28, "r²SCAN-D4": 2.36, "B2GP-PLYP-D3(BJ)": 2.27, "CCSD(T)": 2.32}, {"member": "e⁻ + GeF3 → GeF2 + F⁻", "ωB97M-V": -0.57, "PBE0-D3(BJ)": -0.37, "r²SCAN-D4": -0.23, "B2GP-PLYP-D3(BJ)": -0.5, "CCSD(T)": -0.48}, {"member": "e⁻ + GeF4 → GeF3 + F⁻", "ωB97M-V": 1.86, "PBE0-D3(BJ)": 1.86, "r²SCAN-D4": 1.88, "B2GP-PLYP-D3(BJ)": 1.93, "CCSD(T)": 2.09}], "agreement": {"margin": 0.05, "all methods": {"on_each_member's_sign": {"agree": 4, "disagree": 0}, "on_each_pair's_order": {"agree": 5, "disagree": 1}}, "PBE0-D3(BJ) against ωB97M-V": {"on_each_member's_sign": {"agree": 4, "disagree": 0}, "on_each_pair's_order": {"agree": 6, "disagree": 0}, "mean_difference": 0.05, "mean_absolute_difference_as_percent_of_the_mean_size": 3.6, "mean_absolute_difference_in_changes_between_members_as_percent_of_their_mean_size": 7.8}, "r²SCAN-D4 against ωB97M-V": {"on_each_member's_sign": {"agree": 4, "disagree": 0}, "on_each_pair's_order": {"agree": 6, "disagree": 0}, "mean_difference": 0.13, "mean_absolute_difference_as_percent_of_the_mean_size": 7.8, "mean_absolute_difference_in_changes_between_members_as_percent_of_their_mean_size": 11.5}, "B2GP-PLYP-D3(BJ) against ωB97M-V": {"on_each_member's_sign": {"agree": 4, "disagree": 0}, "on_each_pair's_order": {"agree": 5, "disagree": 0, "too_close_to_tell": 1}, "mean_difference": 0.02, "mean_absolute_difference_as_percent_of_the_mean_size": 3.0, "mean_absolute_difference_in_changes_between_members_as_percent_of_their_mean_size": 4.6}, "CCSD(T) against ωB97M-V": {"on_each_member's_sign": {"agree": 4, "disagree": 0}, "on_each_pair's_order": {"agree": 5, "disagree": 1}, "mean_difference": 0.0725, "mean_absolute_difference_as_percent_of_the_mean_size": 5.8, "mean_absolute_difference_in_changes_between_members_as_percent_of_their_mean_size": 10.5}}}, {"quantity": "the threshold at 0 K of dissociative ionisation, in eV", "methods_and_checks": ["A threshold is the least energy that an electron has to bring for the parts at rest, with no barrier or resonance calculated, and a negative one means that the step gives out energy. Single points in PySCF, in a triple-zeta basis with diffuse functions (quadruple zeta for CCSD(T)), on ωB97X-D3(BJ) structures, with a shared spin–orbit shift and, unless the value is vertical, zero-point energy. A member may never have been made. Each ion has the lowest form that any start reached. Other isomers weren't searched for, and may lie lower. The check that follows covers only the members that are marked as within it. On 16 measured thresholds of dissociative ionisation (of halomethanes, three hydrides and three carbonyls), ωB97M-V is off by a mean of 0.25 eV (2.1%), which passes the limit of 3% that was set beforehand, as do its trends."], "members": [{"member": "e⁻ + GeF → Ge⁺ + F + 2 e⁻", "ωB97M-V": 12.93, "PBE0-D3(BJ)": 13.0, "r²SCAN-D4": 13.28, "B2GP-PLYP-D3(BJ)": 12.98, "CCSD(T)": 13.03}, {"member": "e⁻ + GeF2 → GeF⁺ + F + 2 e⁻", "ωB97M-V": 13.06, "PBE0-D3(BJ)": 13.07, "r²SCAN-D4": 13.28, "B2GP-PLYP-D3(BJ)": 13.1, "CCSD(T)": 13.16}, {"member": "e⁻ + GeF3 → GeF2⁺ + F + 2 e⁻", "ωB97M-V": 14.31, "PBE0-D3(BJ)": 14.27, "r²SCAN-D4": 14.42, "B2GP-PLYP-D3(BJ)": 14.36, "CCSD(T)": 14.46}, {"member": "e⁻ + GeF4 → GeF3⁺ + F + 2 e⁻", "ωB97M-V": 15.32, "PBE0-D3(BJ)": 15.23, "r²SCAN-D4": 15.37, "B2GP-PLYP-D3(BJ)": 15.36, "CCSD(T)": 15.46}], "agreement": {"margin": 0.05, "all methods": {"on_each_member's_sign": {"agree": 4, "disagree": 0}, "on_each_pair's_order": {"agree": 5, "disagree": 0, "too_close_to_tell": 1}}, "PBE0-D3(BJ) against ωB97M-V": {"on_each_member's_sign": {"agree": 4, "disagree": 0}, "on_each_pair's_order": {"agree": 6, "disagree": 0}, "mean_difference": -0.0125, "mean_absolute_difference_as_percent_of_the_mean_size": 0.4, "mean_absolute_difference_in_changes_between_members_as_percent_of_their_mean_size": 6.3}, "r²SCAN-D4 against ωB97M-V": {"on_each_member's_sign": {"agree": 4, "disagree": 0}, "on_each_pair's_order": {"agree": 5, "disagree": 0, "too_close_to_tell": 1}, "mean_difference": 0.182, "mean_absolute_difference_as_percent_of_the_mean_size": 1.3, "mean_absolute_difference_in_changes_between_members_as_percent_of_their_mean_size": 12.0}, "B2GP-PLYP-D3(BJ) against ωB97M-V": {"on_each_member's_sign": {"agree": 4, "disagree": 0}, "on_each_pair's_order": {"agree": 6, "disagree": 0}, "mean_difference": 0.045, "mean_absolute_difference_as_percent_of_the_mean_size": 0.3, "mean_absolute_difference_in_changes_between_members_as_percent_of_their_mean_size": 0.5}, "CCSD(T) against ωB97M-V": {"on_each_member's_sign": {"agree": 4, "disagree": 0}, "on_each_pair's_order": {"agree": 6, "disagree": 0}, "mean_difference": 0.123, "mean_absolute_difference_as_percent_of_the_mean_size": 0.9, "mean_absolute_difference_in_changes_between_members_as_percent_of_their_mean_size": 2.3}}}, {"quantity": "the threshold at 0 K of dissociative attachment, with the electron on what remains, in eV", "methods_and_checks": ["A threshold is the least energy that an electron has to bring for the parts at rest, with no barrier or resonance calculated, and a negative one means that the step gives out energy. Single points in PySCF, in a triple-zeta basis with diffuse functions (quadruple zeta for CCSD(T)), on ωB97X-D3(BJ) structures, with a shared spin–orbit shift and, unless the value is vertical, zero-point energy. A member may never have been made. Each ion has the lowest form that any start reached. Other isomers weren't searched for, and may lie lower. Thresholds of attachment aren't checked against measurements."], "members": [{"member": "e⁻ + GeF → Ge⁻ + F", "ωB97M-V": 4.12, "PBE0-D3(BJ)": 3.86, "r²SCAN-D4": 3.89, "B2GP-PLYP-D3(BJ)": 4.1, "CCSD(T)": 3.96}, {"member": "e⁻ + GeF2 → GeF⁻ + F", "ωB97M-V": 4.73, "PBE0-D3(BJ)": 4.46, "r²SCAN-D4": 4.53, "B2GP-PLYP-D3(BJ)": 4.7, "CCSD(T)": 4.7}, {"member": "e⁻ + GeF3 → GeF2⁻ + F", "ωB97M-V": 2.06, "PBE0-D3(BJ)": 2.02, "r²SCAN-D4": 2.19, "B2GP-PLYP-D3(BJ)": 2.13, "CCSD(T)": 2.16}, {"member": "e⁻ + GeF4 → GeF3⁻ + F", "ωB97M-V": 1.39, "PBE0-D3(BJ)": 1.42, "r²SCAN-D4": 1.55, "B2GP-PLYP-D3(BJ)": 1.54, "CCSD(T)": 1.66}], "agreement": {"margin": 0.05, "all methods": {"on_each_member's_sign": {"agree": 4, "disagree": 0}, "on_each_pair's_order": {"agree": 6, "disagree": 0}}, "PBE0-D3(BJ) against ωB97M-V": {"on_each_member's_sign": {"agree": 4, "disagree": 0}, "on_each_pair's_order": {"agree": 6, "disagree": 0}, "mean_difference": -0.135, "mean_absolute_difference_as_percent_of_the_mean_size": 4.9, "mean_absolute_difference_in_changes_between_members_as_percent_of_their_mean_size": 9.3}, "r²SCAN-D4 against ωB97M-V": {"on_each_member's_sign": {"agree": 4, "disagree": 0}, "on_each_pair's_order": {"agree": 6, "disagree": 0}, "mean_difference": -0.035, "mean_absolute_difference_as_percent_of_the_mean_size": 5.9, "mean_absolute_difference_in_changes_between_members_as_percent_of_their_mean_size": 12.4}, "B2GP-PLYP-D3(BJ) against ωB97M-V": {"on_each_member's_sign": {"agree": 4, "disagree": 0}, "on_each_pair's_order": {"agree": 6, "disagree": 0}, "mean_difference": 0.0425, "mean_absolute_difference_as_percent_of_the_mean_size": 2.2, "mean_absolute_difference_in_changes_between_members_as_percent_of_their_mean_size": 5.2}, "CCSD(T) against ωB97M-V": {"on_each_member's_sign": {"agree": 4, "disagree": 0}, "on_each_pair's_order": {"agree": 6, "disagree": 0}, "mean_difference": 0.045, "mean_absolute_difference_as_percent_of_the_mean_size": 4.6, "mean_absolute_difference_in_changes_between_members_as_percent_of_their_mean_size": 11.8}}}]}